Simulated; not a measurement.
{"formula": "Sr2NBr", "space_group": "R-3m", "property": "Seebeck coefficient against doping and temperature", "of": {"carriers": "holes"}, "method": {"name": "Boltzmann equation at a constant relaxation time, on HSE06's bands with spin–orbit coupling, as our own script fitted them to its levels and r²SCAN's", "program": "The DFT code and BoltzTraP2 26.3.1", "known_error": "In our only tests with gaps over 1 eV in r²SCAN, on three oxides and TiCoSb, whose gaps reach 2.2 eV, it fell short of all 14 measured coefficients, typically by a third."}, "notes": ["BoltzTraP2 interpolated the bands from 175 k-points that symmetry leaves distinct, and misses further points near the edges by about 1 meV.", "Each mass is that of one parabolic band with as many holes and the same conductivity or Seebeck coefficient.", "The values without an axis are for grains of all orientations side by side.", "While one sign of carrier conducts, the coefficient depends on how the relaxation time changes with energy, and not on its length. The second set of values has scattering in proportion to the density of states, which in doped crystals missed measurements by more, nearly always falling short, and sometimes had the wrong sign.", "Doping only moves the Fermi level in the static crystal's bands, which is crude at 10²¹ per cm³. Phonon drag and polarons are left out, and whether the crystal can be so doped or so heated isn't calculated.", "The remaining notes are on the crystal's structure and ground state.", "The gap in r²SCAN is typically 20 to 30% too narrow, by our tests."], "caution": "Some of these results are doubtful; see the notes after them.", "structure": {"cell": {"a": 3.932, "c": 21.985}, "sites": [["Sr", "6c", 0, 0, 0.2728], ["N", "3a", 0, 0, 0], ["Br", "3b", 0, 0, 0.5]], "relaxed_in": "r²SCAN", "starting_structure": "a measured one from the Crystallography Open Database"}, "values": {"net_doping_per_cm3": [1e+18, 1e+19, 1e+20, 1e+21], "seebeck_coefficient_microvolt_per_K": {"300 K": [854, 656, 458, 264], "600 K": [926, 728, 529, 332], "900 K": [951, 752, 554, 355]}, "seebeck_coefficient_with_scattering_by_density_of_states_microvolt_per_K": {"300 K": [802, 605, 408, 230], "600 K": [946, 748, 550, 356], "900 K": [984, 786, 588, 390]}, "seebeck_coefficient_by_axis_microvolt_per_K": {"a": {"300 K": [861, 663, 465, 271], "600 K": [932, 733, 535, 337], "900 K": [954, 756, 557, 358]}, "c": {"300 K": [801, 602, 404, 206], "600 K": [854, 656, 457, 259], "900 K": [894, 696, 498, 300]}}, "conductivity_over_relaxation_time_1e18_per_ohm_m_s": {"300 K": [0.0023, 0.022, 0.22, 2.1], "600 K": [0.002, 0.02, 0.2, 2.0], "900 K": [0.002, 0.02, 0.2, 2.0]}, "conductivity_over_relaxation_time_by_axis_1e18_per_ohm_m_s": {"a": {"300 K": [0.003, 0.03, 0.3, 2.8], "600 K": [0.0028, 0.028, 0.28, 2.7], "900 K": [0.0028, 0.028, 0.28, 2.8]}, "c": {"300 K": [0.00081, 0.0081, 0.08, 0.71], "600 K": [0.00042, 0.0042, 0.042, 0.39], "900 K": [0.00031, 0.0031, 0.031, 0.29]}}, "fermi_level_below_the_valence_band_top_eV": {"300 K": [-0.2, -0.14, -0.08, -0.02], "600 K": [-0.45, -0.33, -0.21, -0.08], "900 K": [-0.7, -0.52, -0.34, -0.16]}, "conductivity_mass_in_electron_masses": {"300 K": [13, 13, 13, 13], "600 K": [14, 14, 14, 14], "900 K": [14, 14, 14, 14]}, "seebeck_mass_in_electron_masses": {"300 K": [16, 16, 16, 16], "600 K": [14, 14, 14, 14], "900 K": [11, 12, 11, 11]}, "highest_power_factor_over_relaxation_time_1e10_W_per_m_K2_s": {"300 K": 15, "600 K": 22, "900 K": 25}, "doping_at_that_power_factor_per_cm3": {"300 K": 1e+21, "600 K": 1e+21, "900 K": 1e+21}, "seebeck_coefficient_at_that_power_factor_microvolt_per_K": {"300 K": 264, "600 K": 332, "900 K": 355}, "gap_of_these_bands_eV": 2.87}, "ground_state": {"method": "r²SCAN", "program": "dft", "energy_above_hull_meV_per_atom": 0, "magnetic_order": "none"}, "notes_on_the_results": {"notes": ["The holes are so heavy that they may hop rather than move in bands, which the calculation assumes.", "The bands are r²SCAN's, corrected by a fit to HSE06's own levels at 58 k-points. Near the edges the fit misses a point that is left out of it by about 2 meV, on average.", "The bands have a gap of 2.87 eV, against a gap of 2.26 eV in r²SCAN with spin–orbit coupling.", "Within 0.3 eV of their top, the valence bands have maxima at the zone-boundary point k = (0, 0.5, 1) (3 valleys), at the zone-boundary point k = (0, 0.5, 1) (3 valleys, 0.05 eV lower) and at Γ (one valley, 0.22 eV lower). Here k is in the reciprocal axes of the conventional cell. Valleys with a barrier of under 15 meV between them count as one.", "The highest power factor is sought among the dopings of 10¹⁷ to 10²¹ per cm³ that give the coefficient the carriers' own sign, and leave the Fermi level within 0.5 eV of the gap. At 300, 600 and 900 K it is still rising at one of those limits."]}, "run_times": {"this_property": ["r²SCAN+SOC single point with band energies, 5 runs (4 atoms, 108 k-points): from 6 s (bands at 4 k-points) to 13 s (bands at 50 k-points) on 4 vCPUs, summing to 47 s.", "r²SCAN+SOC single point with band energies (4 atoms, 108 k-points, bands at 89 k-points): 5 s on 16 vCPUs (Intel Xeon).", "Gaussian-process model of a hybrid's correction to the bands, 3 runs: 1 s each on 4 vCPUs (AMD EPYC), summing to 3 s.", "HSE06+SOC single point with band energies, 2 runs (4 atoms, 50 k-points, light settings): 24 s (bands at 20 k-points) and 27 s (bands at 28 k-points) on 16 vCPUs (AMD EPYC).", "BoltzTraP2, band interpolation and Boltzmann transport (4 atoms, 4 bands, 175 irreducible k-points): 6 s on 4 vCPUs (AMD EPYC).", "BoltzTraP2, band interpolation and search for valleys (4 atoms, 4 bands, 175 irreducible k-points): 4 s on 4 vCPUs (AMD EPYC).", "Together these used 19 vCPU-minutes."]}}